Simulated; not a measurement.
{"property": "capture of carriers at a defect's level", "host": "crystalline InGaZnO₄, with Ga and Zn ordered in rows", "formula": "InGaZnO4", "space_group": "P2/m", "defect": "F on a site of O next to N on a site of O", "symbol": "F_O–N_O", "level": "(+1/0)", "lies_on": "site 1 of O's 4 kinds (2 Ga and 2 Zn at a mean 1.99 Å in the crystal) and site 3 of O's 4 kinds (2 Ga and 2 Zn at a mean 2.03 Å in the crystal)", "method": "Every value is calculated by DFT, and not measured, in our plane-wave PAW DFT code. Each is under its method's name: the screened hybrid HSE06; DD-r²SCAN, which is r²SCAN with a share of 1/ε∞ = 0.247 of unscreened exact exchange; the middle-range hybrid HISS; or plain r²SCAN, whose gap is too narrow. The cell has 168 sites, on r²SCAN's lattice, with one mean-value k-point and smooth cutoffs centred on 510 eV (HSE06 and HISS) and 570 eV (DD-r²SCAN and r²SCAN). Each charge's start came from a search of many sites, shapes and spins in r²SCAN and HSE06, on an earlier build. HSE06 relaxed those starts. To find two states that a downhill path joins, one charge's structure is then given the other charge and relaxed. Each method relaxed both states at those spins, and followed each along the line through the minima, with closed shells kept unpolarised. Lower electronic states were searched for at both minima's structures, and not at the other points. The points take a looser SCF tolerance than the default, which moved a test's energy by under 0.2 meV. Where the carrier leaves its orbital on the defect, the difference of the two curves is extended as a straight line. Levels have Kumagai and Oba's correction (Phys. Rev. B 89, 195205), and count from that method's own band edges. The ions beyond the cell are added, as a second vibration that a point charge displaces, to the relaxation energies, Huang–Rhys factors, light, barriers and cross-sections. Cross-sections follow Alkauskas, Yan and Van de Walle (Phys. Rev. B 90, 075202), on each method's anharmonic curves. All take HSE06's electron–phonon coupling with the bands within 26 meV of the edge, uncorrected for the cell's charge, and a point charge's Sommerfeld factor at HSE06's harmonic mean mass. That analysis is by our own code. There is no spin–orbit coupling, dispersion term, vibrational entropy or narrowing of the gap by vibrations.", "lab_check": {"result": "This kind missed most of the marks that were set before it was compared with measurements. Only its levels passed. The figures are HSE06's, mostly for Si, Ge and GaN, and no gate oxide or silicon nitride was checked.", "levels": "Passed in HSE06 and DD-r²SCAN, and missed in the other two. 55 of 57 were found, and missed by 0.13 eV on average (10% of the gap), and by up to 0.67. DD-r²SCAN's missed by 0.13, HISS's by 0.18 and r²SCAN's by 0.28. Differences within a host missed by 0.14 eV, which is 90% of their mean size, though those over 0.2 eV had the right sign in 93% of pairs. The only three in oxides (Ga₂O₃ and ZnO) were all about 0.4 eV too shallow (34 to 71% of their depth). HSE06's gaps of GaN and AlN are 8% too narrow, and the other hybrids' 5 to 16% too wide. Oxides' gaps may be further off.", "relaxation_energies": "Missed. 20 were too large by 0.17 eV on average (53% of the measured mean), as an offset and not a factor, and the other hybrids' were larger still. In GaN about 0.07 eV of that comes from how the measured ones are defined. Changes within a host were good to 28%, and those over 0.1 eV had the right sign in 96% of pairs. Ten phonon energies were 37% too low, largely as they leave out the ions beyond the cell.", "light": "Missed. All 16 energies were too low, by 0.45 eV on average (17%; DD-r²SCAN's missed by 12% and HISS's by 11%) and by up to 1.3 in ZnO, though changes over 0.2 eV within a host all had the right sign. Ten widths in GaN were within 11% on average, but their order was unreliable.", "cross_sections": "Missed badly. 30 of 44 got a value. The 16 that release under three times their relaxation energy were off by a median factor of 10, and by up to 10⁵. The other 14 were off by a median factor of about 6,000, and by up to 10¹⁰ or more, nearly all too low, as were all 7 at attractive centres.", "barriers": "Missed. The cross-sections' own had a value for only 11, which missed by 0.02 eV on average, or as much as their size. Of the 16 classical barriers on the curves, 8 were under 0.1 eV, and the rest were 0.12 to 2.3 eV. So a high barrier or a small cross-section here doesn't show that the real capture is slow."}, "known_error": "A random sample, of 69 levels of 25 defects, was repeated in HSE06 in a cell about twice as large, at one k-point. In gaps over 2 eV the levels moved by 0.3% of the gap on average, the relaxation energies by 1.5% of their mean and the barriers by 5% of theirs. In narrower gaps those were 1.3%, 7% and 27%, the last mostly in a few cases. Cross-sections typically moved under twofold, but at worst by over 10⁵ (in Ge). By the later, fuller set of those repeats, about one in nine distances between the minima, and one in seven Huang–Rhys factors, moved by 10% or more. Searching 26 crossings in all coordinates changed their barriers by about 20% of their mean, and lowered 5 by over 0.1 eV. In a small cell, VASP's HSE06 repeated 172 sums of the two relaxation energies to 0.3% of their mean in the wider gaps, and to 0.5% in the narrower. In one more it ended in another electronic state, and was 55% higher. A barrier that rests on an extended curve is rough. Searching 61 defects again, with three times the random moves, found a lower state at 7 of their 183 stable charges (4%).", "definitions": "Q is the mass-weighted distance along the straight line from the higher charge's minimum (x = 0) to the lower's (x = 1). A charge's relaxation energy is its energy at the other's structure above its own minimum. Its phonon energy is from the cell's curvature along Q about that minimum, and its Huang–Rhys factor counts the phonons in its relaxation. A barrier on the curves is the least classical energy at which the two states meet, with the carrier at its band's edge. Tunnelling or a crossing off the line can make a real activation energy far lower, and a repulsive centre's field adds to it. Marcus's is (released − λ)²/4λ, for the mean relaxation energy λ, where the two are within twofold. A capture is inverted if it releases more than the final charge's relaxation energy. Light's energies are vertical ones, between the level and that band's edge. They're given where they lie in the gap and both charges keep the carrier on the defect, and don't show that it glows. A width is at half height, for a Gaussian. It takes one vibration along the line for all those in the cell, and so is narrower than they would give wherever soft and stiff ones both take part. A cross-section is for direct capture by many phonons alone, into one final structure, and is the coefficient over √(3kT/m), with the density-of-states mass. It leaves out capture through excited or hydrogen-like states, other vibrations, Auger capture and light, so a real one can be far larger. The carrier is taken to be in its band, though many oxides trap holes by themselves. A host's atom between the sites, with an empty site beside it, has sometimes just swung aside by about 1 Å, with its bonds whole. A small v is a vacancy.", "notes_with_values_in_HSE06_unless_they_name_another_method": ["Some of these results are doubtful; see the notes after them."], "band_gap_eV": {"HSE06": 3.02, "DD-r²SCAN": 4.08, "HISS": 4.04, "r²SCAN": 1.79}, "level_above_valence_band_eV": {"HSE06": 1.33, "DD-r²SCAN": 2.04, "HISS": 1.99, "r²SCAN": 0.49}, "distance_between_the_minima_u½Å": {"HSE06": 3.85, "DD-r²SCAN": 4.05, "HISS": 4.23, "r²SCAN": 3.11}, "longest_move_of_an_atom_Å": {"HSE06": 0.25, "DD-r²SCAN": 0.26, "HISS": 0.28, "r²SCAN": 0.2}, "part_of_each_relaxation_energy_from_ions_beyond_the_cell_eV": 0.26, "states": [{"charge": 1, "net_spin_μB": 1, "structure_in_HSE06": "One F lies on a 4-fold site of O, with 1 Ga at 1.97 Å and 2 Zn at 2.12 to 2.14 Å. One N lies on a 4-fold site of O, with 2 Ga at 1.91 to 1.94 Å and 1 Zn at 2.00 Å. Those two atoms are 2.88 Å apart.", "relaxation_is_a_rough_one_from_an_extended_curve_in": "r²SCAN", "relaxation_energy_eV": {"HSE06": 1.03, "DD-r²SCAN": 1.19, "HISS": 1.3, "r²SCAN": 0.73}, "phonon_energy_meV": {"HSE06": 22, "DD-r²SCAN": 22, "HISS": 22, "r²SCAN": 21}, "Huang_Rhys_factor": {"HSE06": 39.0, "DD-r²SCAN": 45.0, "HISS": 50.0, "r²SCAN": 26.0}}, {"charge": 0, "net_spin_μB": 0, "structure_in_HSE06": "One F lies 0.38 Å from a 4-fold site of O, with 1 Ga at 1.91 Å and 2 Zn at 2.06 to 2.23 Å. One N lies on a 4-fold site of O, with 2 Ga at 1.86 to 1.90 Å and 2 Zn at 1.97 to 2.03 Å. Those two atoms are 2.89 Å apart.", "relaxation_energy_eV": {"HSE06": 1.35, "DD-r²SCAN": 1.45, "HISS": 1.53, "r²SCAN": 1.06}, "phonon_energy_meV": {"HSE06": 30, "DD-r²SCAN": 30, "HISS": 30, "r²SCAN": 30}, "Huang_Rhys_factor": {"HSE06": 40.0, "DD-r²SCAN": 44.0, "HISS": 46.0, "r²SCAN": 31.0}}], "electron_capture": {"reaction": "F_O–N_O(+1) + e⁻ → F_O–N_O(0)", "centre": "attractive", "energy_released_eV": {"HSE06": 1.69, "DD-r²SCAN": 2.04, "HISS": 2.05, "r²SCAN": 1.3}, "barrier_on_the_curves_eV": {"HSE06": 0.02, "DD-r²SCAN": 0.07, "HISS": 0.05, "r²SCAN": 0.01}, "Marcus's_barrier_eV": {"HSE06": 0.05, "DD-r²SCAN": 0.1, "HISS": 0.07, "r²SCAN": 0.05}, "emitted_light_eV": {"HSE06": 0.34, "DD-r²SCAN": 0.59, "HISS": 0.52, "r²SCAN": 0.23}, "absorbed_light_that_frees_the_carrier_eV": {"HSE06": 2.72, "DD-r²SCAN": 3.23, "HISS": 3.35}, "doubts_on_the_cross_section": "With the coupling at F_O–N_O(+1) instead, HSE06 gives 4.9e-17 cm².", "direct_multiphonon_cross_section_at_300_K_cm²": {"HSE06": 1.8e-14, "DD-r²SCAN": 5.2e-15, "HISS": 8.6e-15, "r²SCAN": 1.7e-14}, "its_range_among_the_hybrids_in_decades": 0.5, "in_HSE06": {"coupling_eV_per_u½Å": 0.016, "coupling_taken_at": "F_O–N_O(0)", "Sommerfeld_factor_at_300_K": 6.9, "coefficient_at_300_K_cm³_per_s": 4.2e-07, "cross_section_cm²": {"150 K": 2.9e-14, "450 K": 1.3e-14}, "its_activation_energy_near_300_K_eV": -0.02}}, "hole_capture": {"reaction": "F_O–N_O(0) + h⁺ → F_O–N_O(+1)", "centre": "neutral", "energy_released_eV": {"HSE06": 1.33, "DD-r²SCAN": 2.04, "HISS": 1.99, "r²SCAN": 0.49}, "barrier_rests_on_an_extended_curve_in": "r²SCAN", "barrier_on_the_curves_eV": {"HSE06": 0.04, "r²SCAN": 0.02}, "Marcus's_barrier_eV": {"HSE06": 0.0, "DD-r²SCAN": 0.1, "HISS": 0.06, "r²SCAN": 0.05}, "emitted_light_eV": {"HSE06": 0.3, "DD-r²SCAN": 0.85, "HISS": 0.69}, "its_width_at_0_K_eV": {"DD-r²SCAN": 0.43, "HISS": 0.44}, "absorbed_light_that_frees_the_carrier_eV": {"HSE06": 2.68, "DD-r²SCAN": 3.49, "HISS": 3.52, "r²SCAN": 1.56}, "doubts_on_the_cross_section": "With the coupling at F_O–N_O(0) instead, HSE06 gives 3.3e-16 cm². A value over 2.1e-14 cm² passes what s-wave scattering allows at 300 K, so it only shows that the capture is very fast.", "direct_multiphonon_cross_section_at_300_K_cm²": {"HSE06": 2.1e-14, "DD-r²SCAN": 7.2e-17, "HISS": 9.3e-16, "r²SCAN": 1.7e-14}, "its_range_among_the_hybrids_in_decades": 2.5, "in_HSE06": {"coupling_eV_per_u½Å": 0.03, "coupling_taken_at": "F_O–N_O(+1)", "Sommerfeld_factor_at_300_K": 1.0, "coefficient_at_300_K_cm³_per_s": 1.7e-07, "cross_section_cm²": {"150 K": 2.5e-14, "450 K": 2e-14}, "its_activation_energy_near_300_K_eV": 0.0}}, "agreement_between_methods": {"the_level_lies": {"in the gap's lower half": "HSE06, HISS and r²SCAN", "in the gap's upper half": "DD-r²SCAN"}, "the_lower_barrier_on_the_curves_is": {"neither, within 0.05 eV or both too high": "HSE06 and r²SCAN", "the electron's": "DD-r²SCAN and HISS"}, "the_electron's_capture_is": {"inverted": "HSE06, DD-r²SCAN, HISS and r²SCAN"}, "the_hole's_capture_is": {"inverted": "HSE06, DD-r²SCAN and HISS", "not inverted": "r²SCAN"}, "range_of_λ_among_the_hybrids_as_percent_of_its_mean": 17}, "atoms_in_HSE06": {"orbital_that_takes_the_carrier": "By Löwdin's projections at x = 0.5 and one k-point, which can make like atoms differ, it has 66% on N1 (mostly p), 7% on O3 (mostly p) and 5% on Zn2 (mostly d), and 1% on the half of the atoms that is furthest from the defect.", "bonds_and_near_distances_that_change_most_Å_from_+1_to_0": ["Zn2–N1 2.510 → 2.027", "Ga2–O3 2.212 → 2.340", "Zn2–F1 2.116 → 2.230", "Zn2–O4 1.917 → 2.019", "Zn2–O5 1.928 → 2.012", "Zn3–F1 2.145 → 2.062"], "columns": "atom | place at x = 0, in Å from the defect's middle | move to x = 1, in Å | moments at x = 0 and 1, in μB | Bader charges likewise", "nearest_atoms": ["F1 | 0.01 0.91 -1.11 | -0.01 0.20 -0.10 | 0.01 0.00 | -0.81 -0.82", "N1 | -0.01 -0.91 1.11 | -0.01 0.01 -0.24 | 0.74 0.00 | -1.20 -1.62", "Ga1 | -0.04 0.97 1.47 | -0.01 -0.09 -0.04 | 0.03 0.00 | 1.91 1.88", "Ga2 | 1.63 -1.91 1.33 | -0.08 0.04 -0.04 | 0.02 0.00 | 1.94 1.90", "Ga3 | 1.69 1.95 -1.19 | 0.02 0.02 0.00 | 0.00 0.00 | 2.02 2.02", "Zn1 | -1.72 -1.93 1.35 | 0.07 0.04 0.00 | 0.03 0.00 | 1.32 1.29", "Zn2 | -0.10 -1.19 -1.38 | 0.02 0.07 0.24 | 0.04 0.00 | 1.36 1.33", "Zn3 | -1.85 1.95 -1.27 | -0.02 0.01 0.00 | 0.00 0.00 | 1.38 1.38", "O1 | 1.49 1.85 0.87 | 0.00 0.00 -0.01 | 0.00 0.00 | -1.33 -1.33", "O2 | 1.59 1.89 -3.09 | 0.05 0.03 -0.01 | 0.00 0.00 | -1.33 -1.33", "O3 | 1.61 -1.88 -0.88 | 0.10 -0.08 -0.16 | 0.04 0.00 | -1.32 -1.35", "O4 | -0.11 -0.99 -3.29 | 0.00 0.02 0.13 | 0.00 0.00 | -1.31 -1.30", "O5 | -1.81 -1.99 -1.02 | -0.06 -0.04 -0.10 | 0.01 0.00 | -1.33 -1.35"]}, "curves_in_HSE06": {"columns": "x | Q in u½Å | the cell's energy in eV above its own minimum, of F_O–N_O(+1) | of F_O–N_O(0). Brackets mark a point that the curve leaves out, as one charge's electrons are changing their state there or before it, and a dash one that wasn't obtained.", "points": ["-1.69 | -6.50 | 2.611 | (5.634)", "-1.26 | -4.84 | 1.410 | (4.227)", "-0.84 | -3.22 | 0.610 | 3.035", "-0.42 | -1.61 | 0.148 | 1.979", "0.00 | 0.00 | 0.000 | 1.092", "0.25 | 0.96 | 0.051 | 0.660", "0.50 | 1.93 | 0.199 | 0.319", "0.75 | 2.89 | 0.440 | 0.087", "1.00 | 3.85 | 0.772 | 0.000", "1.32 | 5.10 | 1.368 | 0.193", "1.56 | 5.99 | (1.984) | 0.649", "1.77 | 6.83 | – | 1.459", "1.97 | 7.60 | – | 2.672"]}, "host_crystal": {"primitive_cell_Å": ["6.6346 0.0248 0.0275", "-1.6479 2.8543 0.0000", "1.6985 0.9806 8.6074"], "supercell_matrix": [[-2, -3, 1], [0, 3, -1], [-1, -3, -1]], "nearest_image_Å": 13.2, "means_over_directions_in_r²SCAN": {"optical_permittivity": 4.05, "static_permittivity": 11.9, "mean_longitudinal_optical_phonon_meV": 70}, "masses_of_one_band_and_valley_in_HSE06": {"electron": {"density_of_states": 0.25, "harmonic_mean": 0.25}, "hole": {"density_of_states": 2.1, "harmonic_mean": 1.7}}}, "notes_on_the_results": {"notes_with_values_in_HSE06_unless_they_name_another_method": ["This F_O–N_O(+1) lies 0.23 eV above the lowest that was found at that charge, which lies on site 3 of O's 4 kinds (2 Ga and 2 Zn at a mean 2.03 Å in the crystal) and site 4 of O's 4 kinds (3 In and 1 Zn at a mean 2.12 Å in the crystal). The level between the two charges' lowest states, which needs a change of site, is at 1.56 eV from the valence band's edge."]}, "run_times": ["HSE06 relaxation and search for lower electronic states in our DFT code, 4 runs (168 atoms): 24 to 32 s each on one H100.", "HSE06 in our DFT code: both charges' relaxations, the points of both curves, and the searches for lower electronic states (168 atoms): 250 s on one H100.", "HSE06 relaxation of the perfect supercell, and band edges in the primitive cell, in our DFT code (168 atoms): 20 s on one H200.", "HSE06 electron–phonon couplings with the band edges in our DFT code (168 atoms): 164 s on one H100.", "DD-r²SCAN in our DFT code: both charges' relaxations, the points of both curves, and the searches for lower electronic states (168 atoms): 333 s on one H100.", "DD-r²SCAN relaxation of the perfect supercell, and band edges in the primitive cell, in our DFT code (168 atoms): 20 s on one H200.", "HISS in our DFT code: both charges' relaxations, the points of both curves, and the searches for lower electronic states (168 atoms): 284 s on one H100.", "HISS relaxation of the perfect supercell, and band edges in the primitive cell, in our DFT code (168 atoms): 41 s on one H200.", "r²SCAN in our DFT code: both charges' relaxations, the points of both curves, and the searches for lower electronic states (168 atoms): 1,088 s on 32 vCPUs (AMD EPYC 9755).", "r²SCAN relaxation of the perfect supercell, and band edges in the primitive cell, in our DFT code (168 atoms): 36 s on 32 vCPUs (AMD EPYC)."]}